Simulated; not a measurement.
{"formula": "Gd2O3", "space_group": "Ia-3", "property": "relaxed structure and ground state", "method": {"name": "vdW-DF3-opt2", "program": "VASP 6.6.1", "in_general": "The crystal is relaxed with density functional theory in VASP, a plane-wave PAW code, using vdW-DF3-opt2, a nonlocal van der Waals functional, with spin. DFT starts from a learned potential's guess (PET-MAD or PET-OMat) where that lies near the starting structure, and from the starting structure too where the guess goes far. A few collinear magnetic orders are tried wherever a moment survives, and the relaxation keeps the starting symmetry unless such an order lowers it. All this is at 0 K, for perfectly ordered crystals, without zero-point energy, spin–orbit coupling or a Hubbard U. VASP gives the energies, forces and stresses, and our own optimiser moves the atoms and the cell, with the stress corrected for the finite cutoff."}, "values": {"volume_Å3_per_atom": 15.69, "density_g_per_cm3": 7.67, "formation_energy_eV_per_atom": -3.678, "band_gap_eV": 3.09, "least_direct_gap_eV": 3.15, "magnetic_order": "ferrimagnetic", "net_spin_moment_μB_per_formula_unit": 0.0, "largest_atomic_spin_moment_μB": 6.79}, "structure": {"cell": {"a": 10.787}, "sites": [["Gd", "8a", 0, 0, 0], ["Gd", "24d", 0.2812, 0, 0.25], ["O", "48e", 0.0993, 0.1408, 0.6292]], "relaxed_in": "vdW-DF3-opt2", "starting_structure": "a measured one from the Crystallography Open Database", "before_relaxation": {"space_group": "Ia-3", "cell": {"a": 10.811}, "sites": [["Gd", "8a", 0, 0, 0], ["Gd", "24d", 0.2793, 0, 0.25], ["O", "48e", 0.0986, 0.139, 0.624]]}}, "measured": ["Measured at 293 K: a = 10.811 Å (Delacotte et al., Chemistry of Materials, 2022; COD 4004084). The relaxed volume is 0.7% smaller. In the measured cell, the relaxed fractional coordinates put every atom within 0.06 Å of its measured place."], "notes_on_the_results": {"notes": ["Relaxed Gd₂O₃: space group Ia-3, 40 atoms in the primitive cell, 15.69 Å³ per atom, 7.67 g/cm³", "Neighbours: Gd1 has 6 O at 2.32 Å [GdO₆ octahedron, angles 79 to 101°]. Gd2 has 6 O (2 at 2.29, 2 at 2.30 and 2 at 2.38 Å). O has 4 Gd at 2.29 to 2.38 Å. The shortest Gd–Gd distance is 3.58 Å.", "Formation energy: −3.678 eV per atom, from hcp Gd (space group P6_3/mmc, antiferromagnetic in vdW-DF3-opt2, unlike the real metal) and O₂ molecules.", "Magnetism: ferrimagnetic, with no net moment. Its opposed Gd moments are equal, as in an antiferromagnet, and it counts as ferrimagnetic only because no symmetry relates their sites. Spins are opposed in 2/3 of the Gd1–Gd2 pairs at 3.58 Å and in 2/3 of the Gd2–Gd2 pairs at 3.60 Å. The moments within atomic spheres, whose radii are about 0.4 of each atom's shortest bond and so grow with it, are Gd1 6.79; Gd2 6.79 and −6.79 μB.", "This is the lowest state found from nine collinear starts. On the structure relaxed from parallel spins, rougher runs with fewer k-points give the states these energies in meV per Gd, by the share of pairs that are opposed: 2/3 of Gd1–Gd2 at 3.58 Å and 1/3 of Gd1–Gd1 at 5.39 Å, −10.1; this order (2/3 of Gd1–Gd2 at 3.58 Å and none of Gd1–Gd1 at 5.39 Å), −9.1; half of Gd1–Gd2 at 3.58 Å and 1/3 of Gd1–Gd1 at 5.39 Å, −9.0; all of Gd1–Gd2 at 3.58 Å and none of Gd1–Gd1 at 5.39 Å, −6.6; parallel, 0. With the full k-points, and relaxed only where that promised a gain, this state lies 9.1 meV per Gd below parallel spins. Relaxing this order promised next to no gain, so its structure is the one to which the parallel start relaxed. The list leaves out further states, from −9.0 up.", "Band gap (vdW-DF3-opt2): 3.09 eV, indirect, from H to Γ. Both edges belong to the spin of the positive moments. The least direct gap within one spin is 3.15 eV, at Γ."]}, "run_times": {"this_calculation": ["The learned potential PET-OMat, first guess at the structure, which DFT may not use (40 atoms): 10 s on 4 vCPUs (AMD EPYC).", "VASP, vdW-DF3-opt2 single point, 13 runs (spin-polarised): from 3.4 min (40 atoms, 2×2×2 k-mesh, light settings) to 2.4 h (80 atoms, 16 k-points) on 32 vCPUs, summing to 5.8 h.", "The learned potential PET-OMat, finite-difference Hessian to precondition DFT's relaxation (40 atoms): 10 s on 4 vCPUs (Intel Xeon).", "VASP, vdW-DF3-opt2 relaxation (40 atoms, 2×2×2 k-mesh, spin-polarised, 3 steps): 16 min on 32 vCPUs (Intel Xeon).", "VASP, vdW-DF3-opt2 single point with band energies (40 atoms, 32 k-points, bands at 87 k-points, spin-polarised): 73 min on 32 vCPUs (AMD EPYC).", "Together these used 233 vCPU-hours."]}}